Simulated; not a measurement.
{"formula": "K2InTe2", "space_group": "Cmc2_1", "property": "orbital make-up of the electronic states", "method": {"name": "r²SCAN+rVV10, with Löwdin's projections of the states", "program": "our DFT code", "known_error": "In our tests on 61 crystals, our DFT code and VASP agreed within 0.05 eV on a centre and 1 point on a share nine times in ten, but another choice of orbitals often changes a share by 10 to 60% of itself, and typically moves a centre by 0.1 eV, or by 0.3 for an early metal's d and 0.7 for a metal's p."}, "notes": ["Our DFT code projects the states on free atoms' orbitals, made orthogonal by Löwdin's method, and our own script averages over energy, so counts and shares are approximate.", "A shell's centre is the mean energy of the middle 80% of its filled states, over all its element's atoms, and its marks are the means around their 10% and 90% points. Its count includes its share of the bonds, so a formally empty shell has one too.", "Energies are from the Fermi level, and states are counted down to −17 eV. A shell may have gaps between its marks, so its centre is a mean and needn't be a level. Weight in a distant band can pull a mark far out, and the centre too.", "Densities of states are of both spins, and are converged to about 5%, except beside narrow peaks and in dips. Those at the Fermi level are averaged over about 0.1 eV, so beside a steep edge they take in its tail.", "The empty d shell of K isn't projected on, though those of Ca, Sr and Ba are. So the other atoms' figures take in part of that weight, and can read up to about a fifth higher than they would beside one of those three.", "The rest of the states lies in shells that aren't named, such as most elements' outer s, or in no orbital, as between the atoms. Most metals' empty p shells aren't projected on, so their neighbours' counts and shares take in part of that weight.", "These states are calculated without spin–orbit coupling, which would split In 5p and Te 5p."], "values": {"filled_shells": {"K 3p": {"electrons_per_atom": 6.0, "centre_eV": -15.14, "lower_mark_eV": -15.3, "upper_mark_eV": -15.0}, "In 5s": {"electrons_per_atom": 1.5, "centre_eV": -5.13, "lower_mark_eV": -8.7, "upper_mark_eV": -0.8}, "In 5p": {"electrons_per_atom": 1.7, "centre_eV": null, "lower_mark_eV": null, "upper_mark_eV": -1.4}, "Te 5s": {"electrons_per_atom": 1.8, "centre_eV": -11.23, "lower_mark_eV": -11.6, "upper_mark_eV": -9.3}, "Te 5p": {"electrons_per_atom": 4.8, "centre_eV": -2.61, "lower_mark_eV": -4.5, "upper_mark_eV": -1.8}}, "states_at_the_fermi_level_per_eV_per_atom": 0.11, "mean_states_per_eV_per_atom_in_ranges_from_the_fermi_level": {"−1.5 to 0 eV": 0.13, "−0.3 to 0 eV": 0.11, "0 to 0.3 eV": 0.12, "0 to 1.5 eV": 0.14}, "shares_at_the_fermi_level_percent": {"Te 5p": 45, "In 5s": 32, "In 5p": 14, "Te 5s": 4, "the rest": 5}, "states_at_the_fermi_level_per_eV_per_atom_of_its_element": {"In 5s": 0.18, "In 5p": 0.08, "Te 5s": 0.012, "Te 5p": 0.13}}, "structure": {"cell": {"a": 5.506, "b": 18.057, "c": 7.459}, "sites": [["K", "4a", 0, 0.014, 0], ["K", "4a", 0, 0.1999, 0.2428], ["In", "4a", 0, 0.3999, 0.1654], ["Te", "4a", 0, 0.1607, 0.7196], ["Te", "4a", 0, 0.4385, 0.7721]], "relaxed_in": "r²SCAN+rVV10", "starting_structure": "a calculated one from the Alexandria database"}, "ground_state": {"method": "r²SCAN+rVV10", "program": "our DFT code", "energy_above_hull_meV_per_atom": 64, "magnetic_order": "none"}, "notes_on_the_results": {"notes": ["Part of In 5p lies far down, among the s bands, which pull its lower mark down to −11.3 eV, and can pull its centre too, which comes out at −4.41 eV, so neither is given as a value.", "Within 1.5 eV of the Fermi level the density of states, per eV and atom and averaged over about 0.1 eV, is highest (0.33) at +0.70 eV. It stays above half of that from +0.48 to +0.93 eV. Unaveraged, it is under 0.002, as in a gap or a very light band, from about +0.94 to +1.29 eV."]}, "run_times": {"this_property": ["Our DFT code, r²SCAN+rVV10 single point with density of states (10 atoms, 245 k-points, 1,521-point k-mesh for the density of states): 93 s on 16 vCPUs (Intel Xeon)."]}}